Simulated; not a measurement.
{"formula": "KBiGa2I6", "space_group": "R3", "property": "electric field gradients and quadrupole couplings", "method": {"name": "r²SCAN+rVV10", "program": "dft", "known_error": "In our tests on 74 crystals, 83 quadrupole couplings of various elements lay typically 10% from the measured ones, and within 25% four times in five, though small ones can be far off."}, "notes": ["The gradients are for atoms at rest. Vzz is the tensor's principal value of largest size. A coupling is the size of eQVzz/h, for the isotope's tabulated quadrupole moment Q (Stone, IAEA, INDC(NDS)-0833, 2021, and for Bi arXiv:2503.19488). A site's number counts its element's sites in the structure's order. The gradients are calculated with harder PAW data than usual, which can change the gradients at elements other than Bi by about a tenth.", "Spin–orbit coupling is left out, which can move the gradients at and beside Bi and I. In our tests it moved some heavy elements' by next to nothing, and Bi's in Bi₂Se₃ by over half.", "The remaining notes are on the crystal's structure and ground state.", "Without spin–orbit coupling, the gap in r²SCAN+rVV10 of a compound of Pb, Bi or Po can be far wider than the real one, as it is in PbTe and Bi₂Te₃.", "With spin–orbit coupling a gap in r²SCAN+rVV10 is usually too narrow, so it needn't be nearer the real one than the gap without."], "caution": "Some of these results are doubtful; see the notes after them.", "values": {"sites": {"K": {"Vzz_1e21_V_per_m2": 0.083, "asymmetry": 0.0, "isotope": "39K", "quadrupole_coupling_size_MHz": 0.122, "highest_NQR_line_MHz": 0.061}, "Bi": {"Vzz_1e21_V_per_m2": -0.61, "asymmetry": 0.0, "Vzz_axis": "along c", "isotope": "209Bi", "quadrupole_coupling_size_MHz": 6.17, "highest_NQR_line_MHz": 1.03}, "Ga1": {"Vzz_1e21_V_per_m2": -0.33, "asymmetry": 0.0, "isotope": "69Ga", "quadrupole_coupling_size_MHz": 1.37, "highest_NQR_line_MHz": 0.685}, "Ga2": {"Vzz_1e21_V_per_m2": -0.128, "asymmetry": 0.0, "isotope": "69Ga", "quadrupole_coupling_size_MHz": 0.528, "highest_NQR_line_MHz": 0.264}, "I1": {"Vzz_1e21_V_per_m2": 39.0, "asymmetry": 0.5, "isotope": "127I", "quadrupole_coupling_size_MHz": 648, "highest_NQR_line_MHz": 186}, "I2": {"Vzz_1e21_V_per_m2": -26.7, "asymmetry": 0.91, "isotope": "127I", "quadrupole_coupling_size_MHz": 444, "highest_NQR_line_MHz": 119}}}, "structure": {"cell": {"a": 7.987, "c": 22.558}, "sites": [["K", "3a", 0, 0, 0], ["Bi", "3a", 0, 0, 0.4944], ["Ga", "3a", 0, 0, 0.3145], ["Ga", "3a", 0, 0, 0.8239], ["I", "9b", -0.0157, 0.3108, 0.5705], ["I", "9b", 0.0073, 0.6278, 0.0761]], "relaxed_in": "r²SCAN+rVV10", "starting_structure": "a calculated one from the Alexandria database"}, "ground_state": {"method": "r²SCAN+rVV10", "program": "dft", "energy_above_hull_meV_per_atom": 119, "magnetic_order": "none"}, "notes_on_the_results": {"notes": ["By Löwdin's projections, Bi's p orbital along the axis of Vzz holds 0.76 electrons, and the two across it 0.76 each on average. These counts move charge from anions to cations, so they compare only between sites with like neighbours, and to about 0.03 electron. In our tests an imbalance of under 0.2 electron followed the gradient poorly.", "Where the asymmetry is near 1, Vzz's sign and axis say little."]}, "run_times": {"this_property": ["r²SCAN+rVV10 single point with electric field gradients (10 atoms, 100 k-points, 800 eV cutoff): 13 min on 4 vCPUs (Intel Xeon).", "r²SCAN+rVV10 single point (10 atoms, 100 k-points): 72 s on 4 vCPUs (Intel Xeon).", "Together these used 57 vCPU-minutes."]}}